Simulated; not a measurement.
{"what": "Decomposition of RuF4 in the gas", "formula": "RuF4", "about": "The first step by which one uncharged molecule falls into two, in the gas, which competes with atomic layer deposition. Routes of several steps, chains of radicals, reactions between molecules and those on surfaces weren't searched, and any of them can be far faster. The molecule is a precursor, a co-reactant or a possible by-product of a cycle that deposits a conductor, and may never have been made. Formulas show which atoms are joined, and no multiple bonds.", "method": {"program": "The DFT code, in Gaussian basis sets, with all electrons and scalar relativity (X2C), but for the values that are marked as in plane waves.", "search": "The learned potential OrbMol-v2 searched each species' shapes, conformers and spins. It also ranked the breaking of every bond outside a ring, and the usual eliminations, in which an atom or group moves through a ring of up to six to another that then leaves. It sought the saddles of up to six with low products. DFT followed the loss of each ligand from a metal, and what the potential found likeliest of the rest. Retro-ene steps, those that break two bonds of a ring, and most within one alkyl group weren't searched.", "structures": "The lowest few forms of each low spin, and the saddles, were relaxed in PBE0-D3(BJ), which also gave the harmonic vibrations. That used x2c-TZVPPall on C and H, and the energies' basis on other atoms.", "energies": "Single points on those structures, each with a search for lower electronic states, in x2c-TZVPPall (quadruple zeta from K on) with added diffuse functions, and with no counterpoise correction. Open shells are unrestricted, and so is a singlet where that lowers it. Each species has the spin that is lowest in ωB97M-V, which is the main method, and a saddle has the molecule's. ωB97M(2) is a double hybrid, which can fail badly for a partly filled d shell.", "CCSD(T)": "On restricted Hartree–Fock orbitals, in x2c-TZVPPall, plus MP2's change on going to x2c-QZVPPall with added diffuse functions. Hf to Hg instead have cc-pwCVTZ-PP and cc-pwCVQZ-PP, with core potentials. The valence is correlated, with any shells just under it. It isn't extrapolated to a complete basis.", "plane_waves": "Four functionals that are used on metals' surfaces are shown for comparison, and enter no rate. They are PAW single points on the same structures and spins, with 10 Å or more between periodic images, and cutoffs centred on 510 or 570 eV. RPBE has no dispersion, and optB88-vdW is close kin to rev-vdW-DF2, so their agreement shows little.", "thermal_terms": "An ideal gas of rigid rotors with unscaled harmonic vibrations, in one conformer. The entropy of modes under about 100 cm⁻¹ is damped by Grimme's formula. All the methods share these terms, and the spin–orbit shift.", "charges_and_bond_orders": "Intrinsic charges come from the DFT code's own form of intrinsic atomic orbitals, and bond orders are Wiberg–Mayer indices in similar orbitals.", "rates": "A channel with a saddle has transition-state theory's rate, with no tunnelling. One without is a rough ceiling, as no path was calculated: the equilibrium constant, times the rate at which its products would rejoin at every collision of hard spheres 5 Å across. That ceiling and kT/h cap every channel. A barrier to rejoining, a change of spin or the need to line up can make the real rate lower by powers of ten. Each is then slowed to 100 Pa of N2 by Lindemann and Hinshelwood's formula, with strong collisions and harmonic states. They're forward rates alone, and an error of 10 kJ/mol changes one 8-fold at 300 °C. The shared entropies' error can be tenfold too, and isn't in the spread."}, "check_against_measurements": "On 30 measured transition metals' bond enthalpies (nearly all to F, Cl or methyl, and none of them to Zr or Hf), ωB97M-V is off by a mean of 18 kJ/mol (4.8%), and passes the marks that were set beforehand. Those had too few cases like this molecule's fastest channel to check it. Against 5 measured rates of silanes' and aluminium alkyls' eliminations at high pressure, the rates were off by a mean factor of 18.1 in ωB97M-V, 19.8 in PBE0-D3(BJ) and 86.0 in r²SCAN-D4. As free-energy barriers, in ωB97M-V, 8 differences between them of over 0.2 eV (0.68 on average) were 29% off, and 100% had the right sign. So ωB97M-V missed our pass mark (tenfold, with differences under 50% off and 85% right in sign). No transition metal's rate was checked, nor the slowing at low pressure.", "searched": {"starts_of_the_molecule": 66, "channels_ranked_by_the_learned_potential": 2, "saddles_sought": 0, "saddles_that_it_found": 0}, "channels": [{"reaction": "RuF4 → RuF3 + F", "how": "a ligand leaves the metal", "products_less_the_molecule": {"enthalpy_at_298_K_kJ_per_mol": {"ωB97M-V": 323.5, "PBE0-D3(BJ)": 341.7, "r²SCAN-D4": 388.5, "ωB97M(2)": 336.3, "CCSD(T)": 338.4}, "agreement": "They agree on its sign, and span 65 kJ/mol, or 20% of ωB97M-V's.", "the_same_in_plane_waves": {"rev-vdW-DF2": 403.7, "r²SCAN+rVV10": 392.6, "optB88-vdW": 395.3, "RPBE": 363.5}, "spin–orbit_shift_within_those_kJ_per_mol (self-consistent two-component PBE0's)": -2.2, "PBE0-D3(BJ)_entropy_at_298_K_and_1_bar_J_per_mol_K": 141}, "ceiling_on_the_forward_rate_at_300_°C": {"log10_per_s_in_100_Pa_of_N2": {"ωB97M-V": -13.8, "PBE0-D3(BJ)": -15.3, "r²SCAN-D4": -19.2, "ωB97M(2)": -14.9, "CCSD(T)": -15.1}, "in_ωB97M-V": {"at_high_pressure": {"log10_per_s": -12.1, "Arrhenius_energy_kJ_per_mol": 323, "log10_of_the_prefactor_per_s": 17.4}, "log10_of_the_share_of_10_Pa_of_this_reactant_that_this_step_alone_would_split_at_equilibrium": -9.0}}}], "these_channels_together": {"conditions": "10 Pa of the vapour in 100 Pa of N2. In ωB97M-V at 300 °C the fastest is RuF4 → RuF3 + F, which has only a ceiling. It's for single molecules, with no oligomer counted.", "fastest_of_them_at_300_°C": "the same in every method", "log10_of_the_ceiling_on_the_forward_rate_per_s": {"100 °C": {"ωB97M-V": -28.7, "PBE0-D3(BJ)": -31.2, "r²SCAN-D4": -37.4, "ωB97M(2)": -30.4, "CCSD(T)": -30.7}, "200 °C": {"ωB97M-V": -19.6, "PBE0-D3(BJ)": -21.5, "r²SCAN-D4": -26.3, "ωB97M(2)": -20.9, "CCSD(T)": -21.2}, "300 °C": {"ωB97M-V": -13.8, "PBE0-D3(BJ)": -15.3, "r²SCAN-D4": -19.2, "ωB97M(2)": -14.9, "CCSD(T)": -15.1}, "400 °C": {"ωB97M-V": -9.8, "PBE0-D3(BJ)": -11.1, "r²SCAN-D4": -14.3, "ωB97M(2)": -10.7, "CCSD(T)": -10.9}}, "spread_across_methods_in_powers_of_ten": {"100 °C": 8.7, "200 °C": 6.6, "300 °C": 5.4, "400 °C": 4.5}, "°C_at_which_the_ceiling_on_the_forward_rate_reaches_0.01_per_s": {"ωB97M-V": 780, "PBE0-D3(BJ)": "over 800", "r²SCAN-D4": "over 800", "ωB97M(2)": "over 800", "CCSD(T)": "over 800"}, "°C_at_which_RuF4 → RuF3 + F_alone_would_split_1%_of_10_Pa_of_its_reactant_at_equilibrium": {"ωB97M-V": "over 800", "PBE0-D3(BJ)": "over 800", "r²SCAN-D4": "over 800", "ωB97M(2)": "over 800", "CCSD(T)": "over 800"}}, "species": [{"species": "RuF4", "spin_in_ωB97M-V": "quintet", "spins_relaxed_in_DFT": ["singlet", "triplet", "quintet"], "other_low_spins'_electronic_energies_over_it_kJ_per_mol": {"triplet": {"ωB97M-V": 44.4, "PBE0-D3(BJ)": 62.2, "r²SCAN-D4": 68.3, "ωB97M(2)": 46.6}, "singlet": {"ωB97M-V": 39.6, "PBE0-D3(BJ)": 74.9, "r²SCAN-D4": 96.7, "ωB97M(2)": 38.8}}, "in_PBE0-D3(BJ)": {"ligands": [{"ligand": "F", "count": 4, "distances_Å": {"Ru–F": [1.836]}, "summed_bond_order": 0.72, "intrinsic_charge_e": -0.49}], "centre's_charge_e": {"intrinsic": 1.95, "Bader": 2.22}, "dipole_moment_D": 0.0, "highest_filled_level_eV": -10.08, "orbital_gap_eV": 3.99, "zero_point_energy_kJ_per_mol": 22.6, "entropy_at_298_K_J_per_mol_K": 339, "atoms_Å": "Ru 0.000 0.000 0.000; F 1.728 0.527 -0.330; F -1.610 -0.698 0.541; F 0.125 -1.275 -1.315; F -0.243 1.445 1.106"}}, {"species": "RuF3", "spin_in_ωB97M-V": "quartet", "spins_relaxed_in_DFT": ["doublet", "quartet", "sextet"], "other_low_spins'_electronic_energies_over_it_kJ_per_mol": {"doublet": {"ωB97M-V": 34.8, "PBE0-D3(BJ)": 48.3, "r²SCAN-D4": 55.3, "ωB97M(2)": 33.1}}, "in_PBE0-D3(BJ)": {"ligands": [{"ligand": "F", "count": 1, "distances_Å": {"Ru–F": [1.857]}, "summed_bond_order": 0.76, "intrinsic_charge_e": -0.5}, {"ligand": "F", "count": 2, "distances_Å": {"Ru–F": [1.842]}, "summed_bond_order": 0.71, "intrinsic_charge_e": -0.53}], "centre's_charge_e": {"intrinsic": 1.57, "Bader": 1.77}, "atoms_Å": "Ru 0.000 0.000 0.000; F 1.503 0.713 -0.827; F 0.711 -1.628 0.487; F -1.142 1.424 -0.250"}}, {"species": "F", "spin_in_ωB97M-V": "doublet"}], "relaxed_again_in_plane_waves": {"method": "From the same search, relaxed in rev-vdW-DF2 with the spin held, and with vibrations by finite differences. Its entropy is harmonic, at 1 bar, with softer modes raised to 50 cm⁻¹.", "species": [{"species": "RuF4", "in_rev-vdW-DF2": {"spin": "quintet", "entropy_at_298_K_J_per_mol_K": 346, "wavenumbers_cm⁻¹_(imaginary_as_negative)": "52 165 237 237 253 598 642 686 687"}, "other_low_spins'_electronic_energies_over_it_kJ_per_mol": {"triplet": {"rev-vdW-DF2": 31.0, "r²SCAN+rVV10": 59.6, "optB88-vdW": 30.9, "RPBE": 44.0}, "singlet": {"rev-vdW-DF2": 54.0, "r²SCAN+rVV10": 98.6, "optB88-vdW": 53.2, "RPBE": 58.9}}}]}, "run_times": ["search over shapes, conformers and spins, with the learned potential OrbMol-v2, 2 runs (4 to 5 atoms): 34 to 38 s each on 4 vCPUs (AMD EPYC).", "rev-vdW-DF2 relaxations and vibrations in plane waves, in the DFT code (5 atoms): 2,661 s on 8 vCPUs (AMD EPYC).", "single points in four functionals in plane waves, in the DFT code, 6 runs (1 to 5 atoms): 52 to 285 s each on 8 vCPUs (AMD EPYC).", "PBE0-D3(BJ) relaxations and vibrations, in the DFT code, 3 runs (1 to 5 atoms): 5 to 2,859 s each on 4 vCPUs (AMD EPYC).", "single points in four functionals, with PBE0's charges and bond orders, in the DFT code, 6 runs (1 to 5 atoms): 7 to 271 s each on 4 vCPUs (AMD EPYC).", "survey of the ways to fall apart, with the learned potential OrbMol-v2 (5 atoms): 32 s on 4 vCPUs (AMD EPYC).", "PBE0 single points without and with spin–orbit coupling, in the DFT code, 3 runs (2 to 5 atoms): 4 to 39 s each on 4 vCPUs (AMD EPYC).", "CCSD(T) in a triple-zeta basis, and MP2 in a quadruple-zeta one, in the DFT code, 2 runs (4 to 5 atoms): 124 to 193 s each on 8 vCPUs (AMD EPYC).", "CCSD(T) in a triple-zeta basis, and MP2 in a quadruple-zeta one, in the DFT code (1 atoms): 4 s on 4 vCPUs (AMD EPYC)."]}